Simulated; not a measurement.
{"formula": "PtRhSnO6", "space_group": "P4_2nm", "property": "band gap", "method": {"name": "HSE06, without phonons or spin–orbit coupling", "program": "dft", "known_error": "In our one test on a magnet of a 4d or 5d metal HSE06's gap was about 2 eV wider than the measured one, and in 44 magnetic insulators of 3d metals it missed by 0.7 eV on average."}, "notes": ["Whether the gap is direct is judged in the zone of the magnetic cell, which is twice as large as the crystal's primitive cell and folds its bands.", "Spin–orbit coupling, which is left out, may change this gap.", "An atomic sphere holds only a third to three quarters of a 4d or 5d ion's spin.", "The remaining notes are on the crystal's structure and ground state.", "The magnetic orders were compared without spin–orbit coupling, which is strong on Rh, and can change which is lowest.", "r²SCAN can choose the wrong magnetic order, or give one to a crystal that really has none."], "caution": "Some of these results are doubtful; see the notes after them.", "values": {"band_gap_eV": 1.42, "gap_type": "indirect", "least_direct_gap_eV": 1.49, "band_gap_with_spin_orbit_eV": null, "sizes_of_the_largest_moments_within_atomic_spheres_μB": {"Rh": 0.53}}, "structure": {"cell": {"a": 4.592, "c": 9.511}, "sites": [["Pt", "2a", 0, 0, 0], ["Rh", "2a", 0, 0, 0.3359], ["Sn", "2a", 0, 0, 0.6669], ["O", "4c", 0.1866, 0.1866, 0.1681], ["O", "4c", 0.1942, 0.1942, 0.4991], ["O", "4c", 0.1967, 0.1967, 0.8362]], "relaxed_in": "r²SCAN", "starting_structure": "a calculated one from the Alexandria database"}, "ground_state": {"method": "r²SCAN", "program": "dft", "energy_above_hull_meV_per_atom": 48, "band_gap_eV": 0.28, "band_gap_with_spin_orbit_eV": 0.23, "magnetic_order": "antiferromagnetic", "kind_of_order_is_decided_in_this_method": false}, "notes_on_the_results": {"notes": ["HSE06 can hold up moments and open a false gap in a compound of a 4d or 5d metal that is really a metal, as many ruthenates and molybdates are.", "HSE06 with spin–orbit coupling isn't set up here for magnets. The change that the coupling makes in r²SCAN would leave a gap of 1.36 eV, but what it does to this partly filled shell there needn't hold in HSE06.", "The remaining notes are on the crystal's structure and ground state.", "The magnetic order is undecided, since the lowest states are too close to rank with confidence.", "The gap depends on the order: in r²SCAN and on the same k-points, another state, with a net moment of 1.0 μB per formula unit, has a gap that is 0.12 eV narrower.", "The ground state's band edges weren't searched for again with spin–orbit coupling, so its gap with that may be too wide."]}, "run_times": {"this_property": ["HSE06 single point with band energies, 2 runs (36 atoms, 32 k-points, spin-polarised): 2.2 min (bands at 5 k-points) and 2.4 min (bands at 6 k-points) on 32 vCPUs (Intel Xeon)."]}}